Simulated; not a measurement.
{"formula": "Mn3NbO8", "space_group": "Cc", "property": "orbital make-up of the electronic states", "method": {"name": "r²SCAN+U (U = 1.7 eV on Mn), with Löwdin's projections of the states", "program": "our DFT code", "known_error": "In our tests on eleven compounds of Cr to Ni, VASP's U, which acts on other orbitals than our DFT code's, gave the d states 1 to 9 points more of the valence edge, in one made the lowest empty state another band's, and moved the d states' centre up by up to 0.4 eV and the anion's p down by up to 0.6 in the five where those were compared, while another choice of orbitals often changes a share by 10 to 60% of itself."}, "notes": ["Our DFT code projects the states on free atoms' orbitals, made orthogonal by Löwdin's method, and our own script averages over energy, so counts and shares are approximate.", "A shell's centre is the mean energy of the middle 80% of its filled states, over all its element's atoms, and its marks are the means around their 10% and 90% points. Its count includes its share of the bonds, so a formally empty shell has one too.", "What a shell has below the lowest energy that is counted, as in the 2s bands of N, O and F, is left out, so its count can be short.", "Energies are from the valence-band top, and states are counted down to −12 eV. A shell may have gaps between its marks, so its centre is a mean and needn't be a level. Weight in a distant band can pull a mark far out, and the centre too.", "The U lowers the filled states of the shell that it acts on and raises the empty ones, so these figures depend on its size.", "The shares of the highest filled and the lowest empty state are means over any states that are degenerate with them. Those within 0.3 eV can differ, since a flatter band nearby can outweigh that state.", "The rest of the states lies in shells that aren't named, such as most elements' outer s, or in no orbital, as between the atoms. Most metals' empty p shells aren't projected on, so their neighbours' counts and shares take in part of that weight.", "The remaining notes are on the crystal's structure and ground state.", "In our tests on oxides, the gap in r²SCAN with a U missed measured ones by 0.5 eV on average, and was about as often too wide as too narrow.", "r²SCAN+U can choose the wrong magnetic order, or give one to a crystal that really has none."], "caution": "The crystal's structure or ground state is in some doubt; see the notes after the results.", "structure": {"cell": {"a": 5.881, "b": 9.875, "c": 9.25, "beta": 92.34}, "sites": [["Mn", "4a", 0, 0.0824, 0], ["Mn", "4a", 0.002, 0.4165, 0.5008], ["Mn", "4a", 0.255, 0.1712, 0.5026], ["Nb", "4a", 0.2453, 0.3386, 0.7839], ["O", "4a", 0.0037, 0.0852, 0.3838], ["O", "4a", 0.0328, 0.2563, 0.6139], ["O", "4a", 0.2203, 0.4825, 0.6299], ["O", "4a", 0.2439, 0.3355, 0.3989], ["O", "4a", 0.2575, 0.0017, 0.0954], ["O", "4a", 0.2672, 0.1692, 0.8778], ["O", "4a", 0.4627, 0.259, 0.6234], ["O", "4a", 0.4946, 0.0878, 0.3928]], "relaxed_in": "r²SCAN+U (U = 1.7 eV on Mn)", "starting_structure": "a calculated one from the Materials Project"}, "values": {"filled_shells": {"Mn 3d": {"electrons_per_atom": 4.8, "centre_eV": -4.49, "lower_mark_eV": -6.7, "upper_mark_eV": -1.9}, "Nb 4d": {"electrons_per_atom": 2.5, "centre_eV": -4.91, "lower_mark_eV": -6.5, "upper_mark_eV": -2.3}, "O 2p": {"electrons_per_atom": 4.9, "centre_eV": -3.78, "lower_mark_eV": -6.2, "upper_mark_eV": -1.7}}, "shares_within_0.3_eV_of_the_valence_band_top_percent": {"O 2p": 48, "Mn 3d": 44, "Nb 4d": 4, "the rest": 4}, "shares_within_0.3_eV_of_the_conduction_band_bottom_percent": {"Mn 3d": 51, "O 2p": 31, "Nb 4d": 12, "the rest": 6}, "shares_of_the_highest_filled_state_percent": {"O 2p": 51, "Mn 3d": 40, "Nb 4d": 4, "the rest": 4}, "shares_of_the_lowest_empty_state_percent": {"Mn 3d": 53, "O 2p": 28, "Nb 4d": 12, "the rest": 6}}, "ground_state": {"method": "r²SCAN+U", "program": "our DFT code", "energy_above_hull_meV_per_atom": 82, "magnetic_order": "antiferromagnetic"}, "notes_on_the_results": {"notes": ["The remaining notes are on the crystal's structure and ground state.", "The electrons with a U may settle in several states, and this is the lowest that a search found in this cell."]}, "run_times": {"this_property": ["Our DFT code, r²SCAN+U single point with density of states (48 atoms, 45 k-points, 420-point k-mesh for the density of states, spin-polarised): 23 min on 16 vCPUs (AMD EPYC)."]}}